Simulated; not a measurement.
{"material": "amorphous SiO₂/largely crystalline HfO₂ with an oxide layer of 50% Sc and 50% Y", "family": "dipole layers between amorphous silica and largely crystalline hafnia", "design": {"dopant": "Y", "codopant": "Sc", "share": 50}, "added_cations_1e14_per_cm2": {"Sc": 3.63, "Y": 3.63}, "method": "Learned potentials made this structure. NEP89 quenched the two films, and PET-MAD relaxed them, and then, with every mass set to 25 u, melted the middle of the stack at 5000 K, held it at 3200 K for 4.5 ps, cooled it to 1400 K in 9 ps and then to 100 K, and relaxed it. r²SCAN at 500 eV (PAW, Γ point, dipole correction) then relaxed it for up to 12 steps, towards 0.12 eV/Å. Atoms tagged 0 stayed where the potentials put them, and those tagged 2 moved as one body. The undoped stacks' and crystalline oxides' values were calculated beforehand in the DFT code, with the same PAW files. A threshold shift is the vacuum step of a blank, which is the same stack with a layer of HfO₂, less this stack's.", "check_against_measurements": "This method missed its check: for six elements, differences between mean shifts were 0.32 V off, where 0.25 was allowed and predicting no change gives 0.44. That supports a large change's direction, and not its size. The other quantities are unchecked. Measured with Sc alone, in other stacks: −0.05 V for a whole film of its oxide, with fixed charge taken out (Adachi et al., ECS Transactions 11(4), 157, 2007). Measured with Y alone, in other stacks: −0.14 V for 0.1 nm of its oxide, and −0.22 V for 0.7 nm (Zheng et al., IEEE Transactions on Electron Devices, 2022).", "limits": "There is no silicon channel, gate metal or fixed charge, and the layer was put at the interface by hand. The potentials have no explicit long-range electrostatics. PET-MAD's energies favour large dipoles more than r²SCAN's do, so it probably exaggerates differences between layers. The slab's free faces can set its gap. The melt's height is fixed by an assumed volume for each oxide, which the added thickness mostly repeats.", "note": "This is one small glass. Its step scatters from glass to glass by 0.6 to 1.2 V, depending on the layer, so only the mean of many is a prediction. A state's shares are as the DFT code divides it among the atoms, and another division would give other shares.", "zero_of_the_shifts": "The blank only adds HfO₂ to HfO₂, which should shift nothing, yet its vacuum step lies 0.26 ± 0.05 V from that of the stack with no layer, for an unknown cause. So the zero of these shifts is unsure by about that much, and those from the blank were mostly more negative than the measured ones.", "threshold_shift_of_all_cells_V": {"mean": -0.287, "standard_error": 0.081, "cells": 128, "mean_from_the_stack_with_no_layer": -0.023}, "r2SCAN": {"vacuum_step_hafnia_less_silica_eV": -1.868, "slab_gap_eV": 3.728, "highest_filled_state_shares": {"O": 0.94, "Si": 0.03, "Hf": 0.0, "Sc": 0.03, "Y": 0.0}, "lowest_empty_state_shares": {"O": 0.47, "Si": 0.01, "Hf": 0.33, "Sc": 0.03, "Y": 0.17}, "threshold_shift_V": 0.187, "largest_force_left_eV_per_angstrom": 0.286, "dopants": {"Sc": {"effective_coordination_number": 4.26, "oxygen_bond_angstrom": 2.044, "share_of_its_oxygens_on_Si": 0.65, "share_of_its_oxygens_on_Hf": 0.47}, "Y": {"effective_coordination_number": 4.98, "oxygen_bond_angstrom": 2.235, "share_of_its_oxygens_on_Si": 0.47, "share_of_its_oxygens_on_Hf": 0.63}}, "Si_O_Si_bridges": 38, "oxygens_on_one_Si": 20, "O_O_bonds": 0}, "structure_from_the_learned_potentials": {"cell_angstrom": [10.5, 10.5, 29.0], "elements": "O O Si O O Si O Si Si O O O Si O O O O O O O O O O Si O O O O O Si Si O Si Si O O O O Si O O O O Si Si O Si Si Si O O Si Si O Si O O O Si O O O Si O Si O O Si O O O Si O O Hf O O O Hf O Hf O O O O O O Hf O O Hf O O O O O Hf O Hf O Hf O Hf O Hf Hf O Hf Hf Hf O Hf O O Hf O O Hf O Hf O Hf O O O O O O O O Hf Hf O Hf O O O O Hf O Hf O O O Sc O Y O O O Sc O Y Sc O Y O O O O O O Y Sc", "tags": "10111001000001111011110001100110010111100010001010000010110100100001101012122121121112211211112112221122221222212121212211221221111211122221121211111111111111111111", "positions_angstrom": [[0.508, 2.699, 14.988], [4.267, 9.809, 8.71], [2.827, 1.132, 11.876], [9.42, 1.851, 12.825], [9.578, 4.548, 13.226], [1.011, 0.326, 6.663], [6.202, 9.382, 6.79], [6.767, 2.956, 15.091], [4.406, 6.244, 7.132], [1.91, 1.123, 5.562], [3.037, 5.492, 7.522], [6.726, 3.792, 5.102], [10.164, 8.204, 6.55], [2.037, 8.964, 10.044], [7.095, 1.347, 11.196], [3.278, 7.33, 11.53], [8.221, 3.696, 11.295], [7.624, 4.59, 7.52], [2.815, 6.56, 13.975], [5.943, 1.571, 15.345], [4.127, 1.045, 12.863], [2.938, 0.786, 10.31], [8.337, 10.475, 7.78], [10.288, 6.881, 9.092], [7.386, 8.302, 8.829], [2.073, 3.904, 9.334], [7.895, 8.958, 11.274], [5.408, 3.419, 7.384], [9.9, 5.67, 8.086], [1.801, 7.623, 10.88], [1.543, 9.521, 16.605], [10.489, 1.35, 7.368], [3.357, 1.663, 6.088], [1.791, 3.843, 10.927], [8.288, 2.269, 6.449], [1.216, 6.571, 9.786], [2.156, 5.125, 11.838], [4.757, 5.305, 12.599], [7.715, 7.686, 10.323], [9.252, 4.658, 5.598], [2.946, 2.609, 7.369], [0.332, 9.541, 5.937], [1.762, 0.415, 12.854], [2.288, 4.052, 7.698], [7.985, 3.82, 6.13], [8.599, 2.178, 9.084], [7.56, 2.595, 10.279], [4.647, 9.438, 7.169], [2.771, 10.095, 9.234], [0.233, 6.815, 5.915], [1.908, 10.267, 7.887], [6.268, 4.406, 8.373], [8.918, 1.454, 7.687], [4.84, 5.424, 5.766], [2.484, 5.61, 15.268], [10.433, 8.205, 8.164], [0.733, 7.886, 12.028], [6.359, 3.565, 9.741], [7.622, 9.087, 7.444], [9.176, 6.976, 10.206], [4.16, 0.255, 6.316], [5.475, 5.844, 8.34], [9.56, 3.342, 12.169], [4.175, 7.852, 6.922], [10.364, 5.351, 6.554], [8.543, 8.26, 6.391], [1.026, 4.237, 6.696], [3.36, 6.016, 12.49], [3.132, 9.542, 17.015], [4.233, 2.712, 5.172], [6.783, 6.554, 10.959], [5.255, 3.833, 5.787], [0.238, 3.442, 11.084], [6.622, 0.798, 23.838], [6.989, 6.279, 16.027], [6.625, 4.298, 23.847], [1.371, 0.796, 23.838], [7.83, 1.138, 19.419], [2.666, 9.538, 23.469], [1.196, 0.277, 15.605], [6.569, 5.945, 19.704], [9.392, 2.546, 22.078], [8.534, 9.281, 18.893], [2.919, 0.427, 19.447], [7.177, 10.443, 13.738], [9.063, 7.798, 23.89], [6.67, 6.044, 21.886], [6.464, 2.599, 19.818], [7.76, 4.112, 19.437], [6.667, 9.548, 21.88], [9.494, 4.542, 18.558], [3.159, 4.119, 15.094], [0.328, 6.202, 18.106], [5.371, 4.35, 20.273], [6.671, 2.554, 21.884], [8.255, 7.916, 16.381], [9.749, 1.101, 14.886], [1.419, 6.042, 21.886], [2.669, 2.542, 23.472], [6.623, 7.799, 23.839], [6.736, 9.686, 19.717], [8.751, 5.187, 16.651], [7.918, 9.544, 23.464], [4.139, 9.54, 22.078], [0.005, 0.796, 22.364], [7.919, 2.544, 23.468], [2.746, 7.746, 19.249], [7.919, 6.045, 23.471], [2.667, 6.04, 23.473], [0.004, 7.795, 22.365], [3.812, 7.792, 23.896], [4.195, 0.751, 18.048], [3.817, 4.29, 23.898], [8.855, 0.309, 16.524], [5.253, 7.792, 22.368], [0.148, 0.486, 20.144], [4.141, 6.042, 22.085], [9.524, 0.795, 18.479], [1.37, 7.792, 23.841], [0.008, 4.295, 22.368], [6.212, 4.216, 15.972], [1.623, 9.57, 19.84], [9.063, 0.792, 23.889], [9.39, 9.546, 22.072], [3.231, 6.107, 16.653], [3.811, 0.787, 23.891], [1.421, 2.552, 21.885], [0.24, 7.845, 20.214], [0.237, 4.594, 20.153], [5.458, 0.74, 20.231], [1.392, 6.326, 19.778], [5.258, 4.294, 22.372], [0.906, 5.453, 15.434], [9.836, 4.346, 15.142], [5.726, 9.837, 17.91], [4.143, 2.545, 22.084], [1.417, 9.543, 21.882], [9.066, 4.293, 23.892], [5.252, 0.792, 22.366], [8.351, 6.536, 18.953], [9.492, 7.803, 17.898], [1.374, 4.295, 23.846], [5.621, 7.856, 15.968], [9.391, 6.045, 22.082], [4.284, 7.669, 17.444], [0.565, 9.586, 17.968], [4.34, 4.039, 17.018], [8.384, 2.742, 15.292], [6.534, 3.266, 13.497], [1.067, 8.2, 15.86], [6.026, 1.382, 13.004], [9.759, 9.915, 13.816], [2.569, 1.993, 14.726], [6.701, 5.262, 12.441], [5.6, 6.005, 17.921], [1.152, 8.932, 13.736], [5.301, 2.467, 18.234], [3.288, 1.967, 16.752], [2.582, 2.733, 11.831], [7.302, 6.05, 14.175], [5.843, 7.851, 20.103], [9.895, 2.686, 17.97], [6.925, 9.751, 15.844], [8.522, 10.399, 12.265]]}, "structure_after_r2SCAN": {"cell_angstrom": [10.5, 10.5, 29.0], "elements": "O O Si O O Si O Si Si O O O Si O O O O O O O O O O Si O O O O O Si Si O Si Si O O O O Si O O O O Si Si O Si Si Si O O Si Si O Si O O O Si O O O Si O Si O O Si O O O Si O O Hf O O O Hf O Hf O O O O O O Hf O O Hf O O O O O Hf O Hf O Hf O Hf O Hf Hf O Hf Hf Hf O Hf O O Hf O O Hf O Hf O Hf O O O O O O O O Hf Hf O Hf O O O O Hf O Hf O O O Sc O Y O O O Sc O Y Sc O Y O O O O O O Y Sc", "tags": "10111001000001111011110001100110010111100010001010000010110100100001101012122121121112211211112112221122221222212121212211221221111211122221121211111111111111111111", "positions_angstrom": [[0.755, 3.514, 14.642], [4.267, 9.809, 8.71], [2.868, 1.206, 11.839], [9.57, 2.336, 12.684], [9.341, 5.069, 13.006], [1.011, 0.326, 6.663], [6.202, 9.382, 6.79], [7.1, 3.493, 15.085], [4.406, 6.244, 7.132], [1.91, 1.123, 5.562], [3.037, 5.492, 7.522], [6.726, 3.792, 5.102], [10.164, 8.204, 6.55], [1.956, 9.139, 10.104], [7.152, 1.607, 11.286], [3.442, 7.351, 11.136], [8.258, 3.972, 11.06], [7.624, 4.59, 7.52], [3.19, 7.11, 13.694], [6.399, 2.055, 15.442], [4.124, 1.644, 12.853], [3.111, 0.904, 10.27], [8.337, 10.475, 7.78], [10.288, 6.881, 9.092], [7.386, 8.302, 8.829], [2.175, 3.918, 9.348], [8.503, 9.402, 10.988], [5.408, 3.419, 7.384], [9.9, 5.67, 8.086], [1.882, 7.697, 10.801], [1.882, 10.37, 16.42], [10.489, 1.35, 7.368], [3.357, 1.663, 6.088], [1.867, 4.016, 10.924], [8.288, 2.269, 6.449], [1.253, 6.629, 9.745], [2.633, 5.075, 11.9], [5.124, 5.67, 12.583], [7.932, 8.031, 10.356], [9.252, 4.658, 5.598], [2.946, 2.609, 7.369], [0.332, 9.541, 5.937], [2.052, 0.129, 12.668], [2.288, 4.052, 7.698], [7.985, 3.82, 6.13], [8.599, 2.178, 9.084], [7.586, 2.744, 10.234], [4.647, 9.438, 7.169], [2.792, 10.176, 9.242], [0.233, 6.815, 5.915], [1.908, 10.267, 7.887], [6.268, 4.406, 8.373], [8.918, 1.454, 7.687], [4.84, 5.424, 5.766], [2.727, 6.356, 15.061], [10.433, 8.205, 8.164], [0.937, 7.752, 12.08], [6.289, 3.565, 9.725], [7.622, 9.087, 7.444], [9.19, 6.997, 10.221], [4.16, 0.255, 6.316], [5.475, 5.844, 8.34], [9.574, 3.822, 12.0], [4.175, 7.852, 6.922], [10.364, 5.351, 6.554], [8.543, 8.26, 6.391], [1.026, 4.237, 6.696], [3.695, 6.277, 12.318], [3.486, 10.273, 16.693], [4.233, 2.712, 5.172], [6.926, 7.229, 11.292], [5.255, 3.833, 5.787], [0.273, 4.162, 11.014], [7.09, 1.694, 23.692], [7.408, 6.959, 16.094], [7.093, 5.194, 23.702], [1.838, 1.692, 23.693], [8.221, 2.002, 19.216], [3.134, 10.435, 23.324], [1.518, 1.105, 15.407], [6.986, 6.803, 19.554], [9.86, 3.442, 21.933], [8.958, 10.1, 18.714], [3.395, 1.239, 19.132], [7.122, 10.738, 13.589], [9.531, 8.694, 23.745], [7.138, 6.941, 21.741], [6.837, 3.451, 19.674], [8.184, 4.954, 19.341], [7.134, 10.444, 21.735], [9.911, 5.357, 18.438], [3.349, 4.855, 15.021], [0.726, 7.024, 17.967], [5.793, 5.22, 20.143], [7.139, 3.45, 21.739], [8.721, 8.588, 16.187], [10.107, 1.78, 14.736], [1.886, 6.938, 21.741], [3.136, 3.438, 23.326], [7.09, 8.695, 23.694], [7.166, 10.548, 19.557], [9.163, 5.81, 16.523], [8.386, 10.441, 23.319], [4.606, 10.437, 21.933], [0.472, 1.692, 22.219], [8.387, 3.44, 23.323], [3.168, 8.594, 19.05], [8.387, 6.941, 23.326], [3.135, 6.936, 23.328], [0.472, 8.691, 22.22], [4.28, 8.688, 23.751], [4.653, 1.55, 17.711], [4.284, 5.186, 23.753], [9.304, 1.047, 16.418], [5.721, 8.688, 22.223], [0.602, 1.373, 20.015], [4.609, 6.938, 21.94], [9.948, 1.643, 18.351], [1.838, 8.688, 23.696], [0.475, 5.191, 22.223], [6.548, 4.793, 15.916], [2.072, 10.468, 19.689], [9.531, 1.688, 23.744], [9.858, 10.442, 21.927], [3.466, 6.93, 16.421], [4.279, 1.683, 23.746], [1.889, 3.448, 21.739], [0.685, 8.74, 20.056], [0.682, 5.468, 20.026], [5.92, 1.597, 20.125], [1.804, 7.202, 19.632], [5.726, 5.19, 22.227], [1.107, 6.342, 15.016], [10.029, 5.109, 14.859], [6.131, 10.6, 17.77], [4.611, 3.441, 21.939], [1.885, 10.439, 21.737], [9.534, 5.189, 23.746], [5.72, 1.688, 22.221], [8.693, 7.346, 18.612], [9.996, 8.686, 17.662], [1.842, 5.191, 23.701], [6.059, 8.545, 15.922], [9.859, 6.941, 21.937], [4.592, 8.44, 17.259], [1.03, 10.549, 17.851], [4.637, 4.83, 16.872], [8.732, 3.392, 15.201], [6.754, 3.673, 13.498], [1.136, 9.029, 15.934], [6.091, 1.812, 13.059], [9.849, 10.491, 13.817], [2.828, 2.821, 14.476], [7.084, 5.751, 12.548], [5.91, 6.729, 17.798], [1.023, 9.069, 13.655], [5.564, 3.305, 18.151], [3.724, 2.724, 16.424], [2.107, 2.652, 11.828], [7.714, 6.602, 14.261], [6.292, 8.704, 19.978], [10.368, 3.512, 17.85], [7.358, 10.372, 15.747], [8.587, 10.816, 12.237]]}, "run_times": ["melt and quench of 2 cells with the learned potential PET-MAD, 64 runs (164 atoms): 2,066 to 5,312 s each on 4 vCPUs (AMD EPYC, Intel Xeon).", "r²SCAN relaxation, 128 runs (164 atoms): 88 to 698 s each on 16 vCPUs (AMD EPYC, Intel Xeon).", "HSE06 single point, 4 runs (164 atoms): 453 to 908 s each on 16 vCPUs (AMD EPYC, Intel Xeon)."]}